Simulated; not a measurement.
{"formula": "Sn3GeTe4", "space_group": "R3m", "property": "spin–orbit splittings at the band edges", "method": {"name": "r²SCAN with spin–orbit coupling", "program": "dft", "known_error": "In our tests on 11 semiconductors with no atom heavier than tellurium, r²SCAN's split-off energies were typically 5% under the measured ones (in Carrier and Wei, arXiv:cond-mat/0403409), while its gaps are usually too narrow, and its spin splittings have had only one test against measurement (Sakano et al., arXiv:1205.3005)."}, "notes": ["The bands, and so the gap, were made self-consistent with spin–orbit coupling, with no atom moved.", "Coordinates of k are in the reciprocal axes of the conventional cell.", "The remaining notes are on the crystal's structure and ground state.", "The ground state's two gaps alone don't show whether spin–orbit coupling has inverted the bands.", "With spin–orbit coupling a gap in r²SCAN+rVV10 is usually too narrow, unless the bands are inverted, so it needn't be nearer the real one than the gap without."], "caution": "Some of these results are doubtful; see the notes after them.", "values": {"r²SCAN_gap_without_the_coupling_eV": 0.26, "r²SCAN_gap_with_the_coupling_eV": 0.09, "valence_top_at": "near k = (0.02, 0.01, 1.5)", "conduction_bottom_at": "near k = (0.02, 0.01, 1.5)", "valence_spin_splitting_meV": 17, "valence_spin_splitting_coefficient_α_eV_Å": 0.45, "conduction_spin_splitting_meV": 39, "conduction_spin_splitting_coefficient_α_eV_Å": 1.1}, "structure": {"cell": {"a": 8.819, "c": 11.111}, "sites": [["Sn", "9b", 0.1669, 0.8331, 0], ["Ge", "3a", 0, 0, 0.6442], ["Te", "3a", 0, 0, 0.1822], ["Te", "9b", 0.1613, 0.8387, 0.518]], "relaxed_in": "r²SCAN+rVV10", "starting_structure": "an ordered model of a disordered alloy, made by putting other elements into a structure from the Materials Project or the Crystallography Open Database and relaxing it with the learned potential PET-OMat"}, "ground_state": {"method": "r²SCAN+rVV10", "program": "dft", "energy_above_hull_meV_per_atom": 19, "magnetic_order": "none"}, "notes_on_the_results": {"notes": ["In so narrow a gap the coupling may have inverted the bands, which this calculation doesn't check.", "r²SCAN's gap with the coupling, 0.09 eV, is well under HSE06's with spin–orbit coupling, 0.18, which can make the spin splittings many times too large.", "Without the coupling, neither edge is a threefold level that lies clear of the other bands, so no split-off energy is given.", "Spins at the valence edge: the band's two branches lie 17 meV apart. The edge lies 0.020 Å⁻¹ from the zone-boundary point k = (0, 0, 1.5), where time reversal makes them meet, and 7.0 meV higher than the band there. Near that point they part by 2αk, with a linear coefficient α of 0.45 eV Å roughly across [0 0 1] and next to nothing along it. The two branches carry next to no spin. What they have is about 1% of a full spin, and its share on one axis, 51%, doesn't count.", "Spins at the conduction edge: the band's two branches lie 39 meV apart. The edge lies 0.020 Å⁻¹ from the zone-boundary point k = (0, 0, 1.5), where time reversal makes them meet, and 13 meV lower than the band there. Near that point they part by 2αk, with a linear coefficient α of 1.07 eV Å across [0 0 1] and next to nothing along it. The spins circle round the point at right angles to k, in Rashba's pattern. Their component along any one axis makes up at most 50% of their squared length, with each direction of k weighted by its splitting squared. By the same measure, Rashba's pattern makes up 100%.", "The remaining notes are on the crystal's structure and ground state.", "In r²SCAN+rVV10, a gap as narrow as this crystal's is often half the real one, or less."]}, "run_times": {"this_property": ["r²SCAN single point, 2 runs (8 atoms): 5 s (50 k-points) and 26 s (175 k-points) on 4 vCPUs.", "r²SCAN single point with band energies, 2 runs (8 atoms, 108 k-points): 7 s (bands at 3 k-points) and 17 s (bands at 70 k-points) on 4 vCPUs (Intel Xeon).", "r²SCAN single point with band energies (8 atoms, 108 k-points, bands at 40 k-points): 6 s on 16 vCPUs (AMD EPYC).", "r²SCAN+SOC single point with band energies (8 atoms, 54 k-points, with a search for the band edges over many further k-points): 28 s on 16 vCPUs (AMD EPYC).", "Together these used 13 vCPU-minutes."]}}